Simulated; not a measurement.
{"series": "Ions by the loss of Cl from RuHClₙ, in the gas", "what_changes": "the number of Cl ligands, n", "about": "These values are gathered from the members' own records, and the series may have further members that aren't given here. A pair of members is compared in the methods that have both. The methods disagree on it if two put it in opposite orders, each by more than any stated margin, and it's otherwise too close to tell if one is within that margin. Signs are counted likewise. A percentage is null where the mean size is within the margin. Agreement between methods doesn't show that they're right.", "quantities": [{"quantity": "the threshold at 0 K of dissociative attachment, with the electron on what is lost, in eV", "methods_and_checks": ["A threshold is the least energy that an electron has to bring for the parts at rest, with no barrier or resonance calculated, and a negative one means that the step gives out energy. Single points in PySCF, in a triple-zeta basis with diffuse functions (quadruple zeta for CCSD(T)), on ωB97X-D3(BJ) structures, with a shared spin–orbit shift and, unless the value is vertical, zero-point energy. A member may never have been made. Each ion has the lowest form that any start reached. Other isomers weren't searched for, and may lie lower. Thresholds of attachment aren't checked against measurements."], "members": [{"member": "e⁻ + RuHCl → RuH + Cl⁻", "note": "The methods disagree on the spin of RuHCl: the triplet is lower in ωB97M-V, by up to 0.05 eV. The relaxed RuHCl is taken as the quintet in every method.", "ωB97M-V": -0.13, "PBE0-D3(BJ)": -0.03, "r²SCAN-D4": 0.06, "B2GP-PLYP-D3(BJ)": -0.07, "CCSD(T)": 0.01}, {"member": "e⁻ + RuHCl2 → RuHCl + Cl⁻", "note": "The methods disagree on the spin of RuHCl: the triplet is lower in ωB97M-V, by up to 0.05 eV. The relaxed RuHCl is taken as the quintet in every method.", "ωB97M-V": 0.22, "PBE0-D3(BJ)": 0.36, "r²SCAN-D4": 0.53, "B2GP-PLYP-D3(BJ)": 0.33, "CCSD(T)": 0.29}, {"member": "e⁻ + RuHCl3 → RuHCl2 + Cl⁻", "note": "The methods disagree on the spin of RuHCl3: the triplet is lower in PBE0-D3(BJ) and r²SCAN-D4, by up to 0.04 eV. The relaxed RuHCl3 is taken as the singlet in every method.", "ωB97M-V": -1.21, "PBE0-D3(BJ)": -1.1, "r²SCAN-D4": -0.92, "B2GP-PLYP-D3(BJ)": -0.9, "CCSD(T)": -1.09}], "agreement": {"margin": 0.05, "all methods": {"on_each_member's_sign": {"agree": 2, "disagree": 1}, "on_each_pair's_order": {"agree": 3, "disagree": 0}}, "PBE0-D3(BJ) against ωB97M-V": {"on_each_member's_sign": {"agree": 2, "disagree": 0, "too_close_to_tell": 1}, "on_each_pair's_order": {"agree": 3, "disagree": 0}, "mean_difference": 0.117, "mean_absolute_difference_as_percent_of_the_mean_size": 22.4, "mean_absolute_difference_in_changes_between_members_as_percent_of_their_mean_size": 2.8}, "r²SCAN-D4 against ωB97M-V": {"on_each_member's_sign": {"agree": 2, "disagree": 1}, "on_each_pair's_order": {"agree": 3, "disagree": 0}, "mean_difference": 0.263, "mean_absolute_difference_as_percent_of_the_mean_size": 50.6, "mean_absolute_difference_in_changes_between_members_as_percent_of_their_mean_size": 8.4}, "B2GP-PLYP-D3(BJ) against ωB97M-V": {"on_each_member's_sign": {"agree": 3, "disagree": 0}, "on_each_pair's_order": {"agree": 3, "disagree": 0}, "mean_difference": 0.16, "mean_absolute_difference_as_percent_of_the_mean_size": 30.8, "mean_absolute_difference_in_changes_between_members_as_percent_of_their_mean_size": 17.5}, "CCSD(T) against ωB97M-V": {"on_each_member's_sign": {"agree": 2, "disagree": 0, "too_close_to_tell": 1}, "on_each_pair's_order": {"agree": 3, "disagree": 0}, "mean_difference": 0.11, "mean_absolute_difference_as_percent_of_the_mean_size": 21.2, "mean_absolute_difference_in_changes_between_members_as_percent_of_their_mean_size": 4.9}}}, {"quantity": "the threshold at 0 K of dissociative ionisation, in eV", "methods_and_checks": ["A threshold is the least energy that an electron has to bring for the parts at rest, with no barrier or resonance calculated, and a negative one means that the step gives out energy. Single points in PySCF, in a triple-zeta basis with diffuse functions (quadruple zeta for CCSD(T)), on ωB97X-D3(BJ) structures, with a shared spin–orbit shift and, unless the value is vertical, zero-point energy. A member may never have been made. Each ion has the lowest form that any start reached. Other isomers weren't searched for, and may lie lower. The check that follows covers only the members that are marked as within it. On 16 measured thresholds of dissociative ionisation (of halomethanes, three hydrides and three carbonyls), ωB97M-V is off by a mean of 0.25 eV (2.1%), which passes the limit of 3% that was set beforehand, as do its trends."], "members": [{"member": "e⁻ + RuHCl → RuH⁺ + Cl + 2 e⁻", "note": "The methods disagree on the spin of RuHCl: the triplet is lower in ωB97M-V, by up to 0.05 eV. The relaxed RuHCl is taken as the quintet in every method. The methods disagree on the spin of RuH⁺: the triplet is lower in ωB97M-V, by up to 0.20 eV. The relaxed RuH⁺ is taken as the quintet in every method.", "ωB97M-V": 11.68, "PBE0-D3(BJ)": 11.76, "r²SCAN-D4": 11.96, "B2GP-PLYP-D3(BJ)": 11.63, "CCSD(T)": 11.69}, {"member": "e⁻ + RuHCl2 → RuHCl⁺ + Cl + 2 e⁻", "ωB97M-V": 12.29, "PBE0-D3(BJ)": 12.32, "r²SCAN-D4": 12.45, "B2GP-PLYP-D3(BJ)": 12.28, "CCSD(T)": 12.31}, {"member": "e⁻ + RuHCl3 → RuHCl2⁺ + Cl + 2 e⁻", "note": "The methods disagree on the spin of RuHCl3: the triplet is lower in PBE0-D3(BJ) and r²SCAN-D4, by up to 0.04 eV. The relaxed RuHCl3 is taken as the singlet in every method.", "ωB97M-V": 12.14, "PBE0-D3(BJ)": 12.06, "r²SCAN-D4": 12.1, "B2GP-PLYP-D3(BJ)": 12.16, "CCSD(T)": 12.14}], "agreement": {"margin": 0.05, "all methods": {"on_each_member's_sign": {"agree": 3, "disagree": 0}, "on_each_pair's_order": {"agree": 3, "disagree": 0}}, "PBE0-D3(BJ) against ωB97M-V": {"on_each_member's_sign": {"agree": 3, "disagree": 0}, "on_each_pair's_order": {"agree": 3, "disagree": 0}, "mean_difference": 0.01, "mean_absolute_difference_as_percent_of_the_mean_size": 0.5, "mean_absolute_difference_in_changes_between_members_as_percent_of_their_mean_size": 26.2}, "r²SCAN-D4 against ωB97M-V": {"on_each_member's_sign": {"agree": 3, "disagree": 0}, "on_each_pair's_order": {"agree": 3, "disagree": 0}, "mean_difference": 0.133, "mean_absolute_difference_as_percent_of_the_mean_size": 1.3, "mean_absolute_difference_in_changes_between_members_as_percent_of_their_mean_size": 52.5}, "B2GP-PLYP-D3(BJ) against ωB97M-V": {"on_each_member's_sign": {"agree": 3, "disagree": 0}, "on_each_pair's_order": {"agree": 3, "disagree": 0}, "mean_difference": -0.0133, "mean_absolute_difference_as_percent_of_the_mean_size": 0.2, "mean_absolute_difference_in_changes_between_members_as_percent_of_their_mean_size": 11.5}, "CCSD(T) against ωB97M-V": {"on_each_member's_sign": {"agree": 3, "disagree": 0}, "on_each_pair's_order": {"agree": 3, "disagree": 0}, "mean_difference": 0.01, "mean_absolute_difference_as_percent_of_the_mean_size": 0.1, "mean_absolute_difference_in_changes_between_members_as_percent_of_their_mean_size": 3.3}}}, {"quantity": "the threshold at 0 K of dissociative attachment, with the electron on what remains, in eV", "methods_and_checks": ["A threshold is the least energy that an electron has to bring for the parts at rest, with no barrier or resonance calculated, and a negative one means that the step gives out energy. Single points in PySCF, in a triple-zeta basis with diffuse functions (quadruple zeta for CCSD(T)), on ωB97X-D3(BJ) structures, with a shared spin–orbit shift and, unless the value is vertical, zero-point energy. A member may never have been made. Each ion has the lowest form that any start reached. Other isomers weren't searched for, and may lie lower. Thresholds of attachment aren't checked against measurements."], "members": [{"member": "e⁻ + RuHCl → RuH⁻ + Cl", "note": "The methods disagree on the spin of RuHCl: the triplet is lower in ωB97M-V, by up to 0.05 eV. The relaxed RuHCl is taken as the quintet in every method. In ωB97M-V, RuH⁻ is a mixture of spins (⟨S²⟩ is 2.32, against 2.00 for a pure triplet), and no energy is corrected for that.", "ωB97M-V": 2.79, "PBE0-D3(BJ)": 2.89, "r²SCAN-D4": 2.92, "B2GP-PLYP-D3(BJ)": 2.93, "CCSD(T)": 2.79}, {"member": "e⁻ + RuHCl2 → RuHCl⁻ + Cl", "ωB97M-V": 1.45, "PBE0-D3(BJ)": 1.78, "r²SCAN-D4": 2.0, "B2GP-PLYP-D3(BJ)": 1.55, "CCSD(T)": 1.55}, {"member": "e⁻ + RuHCl3 → RuHCl2⁻ + Cl", "note": "The methods disagree on the spin of RuHCl3: the triplet is lower in PBE0-D3(BJ) and r²SCAN-D4, by up to 0.04 eV. The relaxed RuHCl3 is taken as the singlet in every method.", "ωB97M-V": -0.33, "PBE0-D3(BJ)": -0.01, "r²SCAN-D4": 0.32, "B2GP-PLYP-D3(BJ)": 0.08, "CCSD(T)": -0.11}], "agreement": {"margin": 0.05, "all methods": {"on_each_member's_sign": {"agree": 2, "disagree": 1}, "on_each_pair's_order": {"agree": 3, "disagree": 0}}, "PBE0-D3(BJ) against ωB97M-V": {"on_each_member's_sign": {"agree": 2, "disagree": 0, "too_close_to_tell": 1}, "on_each_pair's_order": {"agree": 3, "disagree": 0}, "mean_difference": 0.25, "mean_absolute_difference_as_percent_of_the_mean_size": 16.4, "mean_absolute_difference_in_changes_between_members_as_percent_of_their_mean_size": 7.4}, "r²SCAN-D4 against ωB97M-V": {"on_each_member's_sign": {"agree": 2, "disagree": 1}, "on_each_pair's_order": {"agree": 3, "disagree": 0}, "mean_difference": 0.443, "mean_absolute_difference_as_percent_of_the_mean_size": 29.1, "mean_absolute_difference_in_changes_between_members_as_percent_of_their_mean_size": 16.7}, "B2GP-PLYP-D3(BJ) against ωB97M-V": {"on_each_member's_sign": {"agree": 2, "disagree": 1}, "on_each_pair's_order": {"agree": 3, "disagree": 0}, "mean_difference": 0.217, "mean_absolute_difference_as_percent_of_the_mean_size": 14.2, "mean_absolute_difference_in_changes_between_members_as_percent_of_their_mean_size": 9.9}, "CCSD(T) against ωB97M-V": {"on_each_member's_sign": {"agree": 3, "disagree": 0}, "on_each_pair's_order": {"agree": 3, "disagree": 0}, "mean_difference": 0.107, "mean_absolute_difference_as_percent_of_the_mean_size": 7.0, "mean_absolute_difference_in_changes_between_members_as_percent_of_their_mean_size": 7.1}}}]}